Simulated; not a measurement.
{"formula": "Bi3InSn2Se8", "space_group": "C2/m", "property": "point defect", "of": {"defect": "F on Se's site", "site": ["Se", "4i", 0.1184, 0, 0.4648]}, "method": {"name": "r²SCAN+rVV10 supercell at one k-point, searched from several starting structures in PBEsol, corrected for its size, and set against HSE06's band edges", "program": "VASP 6.6.1, with our DFT code for the band edges and the permittivity, and pydefect 0.10.1 for the correction", "known_error": "Twenty donors' levels were 0.15 eV from measured ones on average, but the seven deeper than 0.1 eV were 0.4 off and the worst 1.4; formation energies were 0.5 eV off for Schottky and Frenkel pairs, nearly all in halides, and a like calculation of neutral oxygen vacancies was 0.8 eV off."}, "notes": ["Charges from +1 to −1 were calculated, in a supercell of 70 atoms whose images lie 12.4 Å apart. There, at one mean-value k-point, away from Γ, VASP relaxed 13 defect structures with PBEsol, and then, with r²SCAN+rVV10, the best at each charge that the defect held. A relaxation stops, often at its first step in the second functional, once it is predicted to gain under 4 meV more in the first or 8 meV in the second, and that gain is counted. One that runs out of steps may have up to 50 meV left. The size correction (after Kumagai and Oba) uses a static permittivity of 26 to 69 by axis. Of three sites it is on the one that is lowest at a charge of +1, by 0.06 and 0.27 eV in PBEsol. Its other charges were started only there, and on another site its levels may differ. Of the four sites that Se has, only three were calculated.", "F₂ is taken as no richer than at 1000 K and 1 bar, and all else is at 0 K.", "Only the nearest neighbours are listed, so longer bonds may be left out.", "The remaining notes are on the crystal's structure and ground state.", "Without spin–orbit coupling, the gap in r²SCAN+rVV10 of a compound of Pb, Bi or Po can be far wider than the real one, as it is in PbTe and Bi₂Te₃.", "With spin–orbit coupling a gap in r²SCAN+rVV10 is usually too narrow, so it needn't be nearer the real one than the gap without."], "caution": "Some of these results are doubtful; see the notes after them.", "values": {"host_band_gap_eV": 0.65, "stable_charges": [1, 0], "transition_levels": [{"charges": "+1/0", "above_valence_band_eV": 0.65, "below_conduction_band_eV": 0.0, "kind": "shallow donor"}], "formation_energy_with_fermi_level_at_valence_band_top_eV": {"+1": 0.1, "0": 0.75}, "formation_energy_with_fermi_level_in_mid_gap_eV": 0.42, "growth_for_these_energies": {"favours_the_defect": "most", "chemical_potentials_from_elements_at_0_K_eV": {"F": -3.52, "Se": -0.62}, "in_equilibrium_with": ["the phases into which the crystal would decompose, in its place", "solid Bi₂Se₃ from the Materials Project", "solid In₂Se₃ (structure by analogy)", "solid InF₃ from the Materials Project", "solid BiIn₂Se₄ (structure by analogy)"]}}, "structure": {"cell": {"a": 13.636, "b": 4.123, "c": 15.429, "beta": 114.09}, "sites": [["Bi", "2a", 0, 0, 0], ["Bi", "4i", 0.3495, 0, 0.1396], ["In", "2d", 0, 0.5, 0.5], ["Sn", "4i", 0.2819, 0, 0.6428], ["Se", "4i", 0.0028, 0, 0.1918], ["Se", "4i", 0.1184, 0, 0.4648], ["Se", "4i", 0.3354, 0, 0.9365], ["Se", "4i", 0.3397, 0, 0.3209]], "relaxed_in": "r²SCAN+rVV10", "starting_structure": "a calculated one from the Open Quantum Materials Database"}, "ground_state": {"method": "r²SCAN+rVV10", "program": "our DFT code", "energy_above_hull_meV_per_atom": 8, "magnetic_order": "none"}, "notes_on_the_results": {"notes": ["Aligned by the mean electrostatic potential, HSE06's valence-band top lies 0.14 eV below r²SCAN+rVV10's, and its conduction-band bottom 0.05 eV above r²SCAN+rVV10's, whose gap is 0.46 eV with the supercell's settings. Spin–orbit coupling is left out, and may narrow that gap by up to about 1 eV. Unless it is said below, a deep level stays put while those edges move, so its depth changes by that edge's shift.", "The level (+1/0) is shallow: no deeper state of its electron was found by a search that began in PBEsol, and a hydrogen-like model with a calculated band mass of 0.18 free-electron masses binds it by under 0.01 eV.", "At a charge of +1, it has 3 Sn at 2.08 to 3.22 Å, where Se had 3 Sn at 2.74 to 3.27 Å and 2 In at 2.80 Å (of which 2 In are now 3.39 to 3.50 Å away), and lies 0.7 Å off the site.", "These energies put the crystal 8 meV per atom above its competing phases of other formulas, which is within the functional's error, so it is taken as level with them, which narrows the chemical potentials' range or fixes them.", "At a charge of −1 the extra electrons spread widely from each of the search's usual starting structures that settled in PBEsol, whose conduction band lies too low. So four distorted starting structures were relaxed again at a k-point where that band lies 0.22 eV higher. None gave a settled structure with those electrons localised in the gap. A DX centre isn't ruled out.", "The remaining notes are on the crystal's structure and ground state.", "Spin–orbit coupling takes the ground state's density of states at the Fermi level from 0.00 to 0.03 per eV per atom."]}, "run_times": {"this_property": ["Our DFT code, r²SCAN single point (14 atoms, 36 k-points): 12 s on 4 vCPUs (AMD EPYC).", "Our DFT code, r²SCAN single point (14 atoms, 135 k-points): 10 s on 16 vCPUs (Intel Xeon).", "Our DFT code, r²SCAN single point with band energies, 3 runs (14 atoms, 80 k-points): from 26 s (bands at 10 k-points) to 75 s (bands at 98 k-points) on 4 vCPUs (Intel Xeon), summing to 2.2 min.", "Our DFT code, r²SCAN single point with band energies, 3 runs (14 atoms): from 7 s (64 k-points, bands at 4 k-points) to 15 s (80 k-points, bands at 10 k-points) on 16 vCPUs, summing to 32 s.", "Our DFT code, HSE06 single point with band energies (14 atoms, 40 k-points, bands at 4 k-points): 3.2 min on 32 vCPUs (AMD EPYC).", "Our DFT code, r²SCAN DFPT Γ-point phonons, permittivity and Born charges with their ground state (14 atoms, 135 k-points, 270-point k-mesh for the density and further k-points of its own for the field's response): 5.9 min on 16 vCPUs (AMD EPYC).", "pydefect, finite-size charge corrections, 11 runs: 2 to 3 s each on 4 vCPUs, summing to 24 s.", "Its runs, timed or not, include those on the perfect crystal, and any on an element, but not those behind its hull of competing phases."]}}